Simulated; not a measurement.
{"material": "amorphous SiO₂/largely crystalline HfO₂ with an oxide layer of Zr, at 3.6×10¹⁴ cations/cm²", "family": "thinner and thicker dipole layers between amorphous silica and largely crystalline hafnia", "design": {"dopant": "Zr", "codopant": null, "share": 50, "cations": 4}, "added_cations_1e14_per_cm2": {"Zr": 3.63}, "method": "Learned potentials made this structure. NEP89 quenched the two films, and PET-MAD relaxed them, and then, with every mass set to 25 u, melted the middle of the stack at 5000 K, held it at 3200 K for 4.5 ps, cooled it to 1400 K in 9 ps and then to 100 K, and relaxed it. r²SCAN at 500 eV (PAW, Γ point, dipole correction) then relaxed it for up to 12 steps, towards 0.12 eV/Å. Atoms tagged 0 stayed where the potentials put them, and those tagged 2 moved as one body. The undoped stacks' and crystalline oxides' values were calculated beforehand in the DFT code, with the same PAW files. A threshold shift is the vacuum step of a blank, which is the same stack with a layer of HfO₂, less this stack's. The blank's layer has as many cations as this one. What HSE06 adds to the blank is taken from a blank with eight. No cell was tested for whether bonds still join the silica to the hafnia.", "check_against_measurements": "At this dose the method failed its check. With La, Al and Y, mean shifts from the blank were 0.165 V off, where predicting no shift gives 0.166, though the three came out in the measured order. From the stack with no layer, which wasn't the check's zero, they were 0.05 V off. The measured values were interpolated or scaled from other doses, and the other elements and quantities are unchecked at this one. No measured shift was compared for Zr.", "limits": "There is no silicon channel, gate metal or fixed charge, and the layer was put at the interface by hand. The potentials have no explicit long-range electrostatics. PET-MAD's energies favour large dipoles more than r²SCAN's do, so it probably exaggerates differences between layers. The slab's free faces can set its gap. The melt's height is fixed by an assumed volume for each oxide, which the added thickness mostly repeats.", "note": "This is one small glass. Its step scatters from glass to glass by 0.6 to 1.2 V, depending on the layer, so only the mean of many is a prediction. A state's shares are as the DFT code divides it among the atoms, and another division would give other shares.", "zero_of_the_shifts": "The blank only adds HfO₂ to HfO₂, which should shift nothing, yet its vacuum step lies 0.21 ± 0.05 V from that of the stack with no layer, for an unknown cause. So the zero of these shifts is unsure by about that much, and those from the blank were mostly more negative than the measured ones. This layer's mean shift is negative from the blank and positive from the stack with no layer, so the calculation doesn't show which way it moves a threshold.", "threshold_shift_of_all_cells_V": {"mean": -0.005, "standard_error": 0.066, "cells": 126, "mean_from_the_stack_with_no_layer": 0.207}, "r2SCAN": {"vacuum_step_hafnia_less_silica_eV": -1.307, "slab_gap_eV": 4.221, "highest_filled_state_shares": {"Si": 0.01, "O": 0.95, "Hf": 0.03, "Zr": 0.02}, "lowest_empty_state_shares": {"Si": 0.0, "O": 0.39, "Hf": 0.6, "Zr": 0.01}, "threshold_shift_V": -0.629, "largest_force_left_eV_per_angstrom": 0.099, "dopants": {"Zr": {"effective_coordination_number": 5.57, "oxygen_bond_angstrom": 2.091, "share_of_its_oxygens_on_Si": 0.19, "share_of_its_oxygens_on_Hf": 0.86}}, "Si_O_Si_bridges": 45, "oxygens_on_one_Si": 6, "O_O_bonds": 0}, "structure_from_the_learned_potentials": {"cell_angstrom": [10.5, 10.5, 28.0], "elements": "Si O O O O Si Si O O O Si O Si O O Si Si O Si Si O O O O O O O Si O O Si O O O O O O O Si O Si Si O O Si O Si O O O O Si O O O O Si O O O Si O O Si O O Si O O Si Si Si O Hf Hf O O O O O O O O Hf O Hf O O O O O Hf O Hf O Hf O O O O O Hf Hf O O Hf Hf O O O O O Hf Hf O O O O Hf Hf O O O O Hf Hf O O O O Hf Hf O O Hf Hf O Hf Hf O O O Hf O Zr Zr O O O O O O O O Zr Zr", "tags": "000001011011011100101010101100101100001101100101011011011110000110100100221222121111112221212121122121112212111222111122122112111222222112212211111111111111", "positions_angstrom": [[2.89, 8.423, 6.054], [7.888, 6.806, 6.402], [8.286, 2.009, 7.38], [9.665, 8.575, 5.906], [4.387, 8.602, 5.479], [10.366, 0.965, 13.457], [6.776, 9.222, 8.936], [4.097, 3.701, 9.984], [7.304, 5.198, 13.31], [8.072, 8.752, 8.072], [1.721, 9.203, 13.582], [9.615, 4.064, 10.658], [1.938, 3.24, 7.121], [6.846, 0.146, 9.703], [8.944, 7.815, 14.798], [8.754, 5.426, 10.195], [1.843, 8.073, 8.595], [3.144, 2.26, 6.641], [9.322, 8.74, 13.556], [1.388, 6.0, 6.596], [5.68, 1.993, 10.909], [4.971, 0.527, 5.889], [2.822, 9.2, 12.401], [1.742, 9.541, 5.697], [7.215, 5.562, 10.776], [8.966, 5.626, 8.59], [9.88, 6.38, 10.971], [6.318, 5.758, 12.184], [0.643, 9.047, 8.054], [0.4, 2.81, 6.817], [0.608, 1.261, 10.407], [2.182, 4.626, 6.358], [4.196, 10.228, 10.442], [4.822, 5.131, 12.378], [7.006, 9.18, 5.644], [5.868, 2.868, 6.333], [1.496, 6.551, 8.127], [10.315, 5.756, 6.298], [2.762, 9.539, 10.841], [6.568, 8.263, 10.22], [8.16, 8.385, 6.477], [5.64, 0.374, 10.772], [8.963, 8.85, 18.726], [10.125, 0.452, 6.426], [8.85, 5.644, 6.967], [1.757, 2.355, 10.834], [0.329, 9.528, 6.516], [2.413, 8.141, 10.088], [4.987, 1.571, 8.392], [10.235, 1.167, 11.81], [6.022, 7.359, 12.497], [9.874, 1.693, 7.398], [1.509, 10.421, 10.357], [6.181, 10.121, 12.175], [2.157, 7.042, 5.619], [8.338, 8.564, 12.266], [6.813, 8.562, 11.816], [1.785, 4.925, 10.938], [0.352, 8.507, 13.047], [5.635, 9.435, 7.809], [4.702, 1.822, 6.8], [6.578, 3.609, 8.695], [3.113, 8.473, 7.671], [0.221, 5.038, 11.48], [1.337, 0.295, 13.906], [1.97, 3.516, 8.706], [2.468, 3.66, 10.188], [10.328, 1.296, 8.883], [8.047, 4.34, 6.503], [5.352, 2.796, 9.476], [7.188, 3.207, 7.225], [5.518, 9.542, 6.195], [3.697, 1.996, 20.694], [0.196, 0.526, 22.087], [0.293, 4.624, 18.263], [7.192, 1.996, 20.698], [5.442, 4.483, 22.464], [5.447, 6.924, 22.514], [5.477, 8.41, 18.824], [5.448, 9.733, 22.46], [3.774, 7.973, 16.939], [1.919, 3.401, 18.95], [7.547, 0.924, 17.437], [3.029, 1.463, 15.431], [0.275, 8.363, 16.868], [7.082, 4.357, 15.056], [0.193, 4.524, 20.506], [0.191, 7.247, 20.701], [0.202, 9.775, 20.502], [7.134, 8.414, 16.859], [1.949, 9.73, 22.458], [3.632, 4.294, 18.376], [3.694, 4.524, 20.508], [3.686, 9.557, 18.272], [0.194, 1.998, 20.7], [5.71, 1.948, 17.371], [5.268, 0.388, 18.528], [3.695, 7.245, 20.704], [8.942, 4.483, 22.462], [7.091, 3.417, 16.981], [7.199, 7.243, 20.695], [0.538, 4.282, 14.924], [7.418, 4.78, 18.43], [9.005, 4.15, 15.338], [1.949, 1.672, 22.51], [3.697, 0.526, 22.085], [8.993, 7.295, 16.757], [8.941, 6.928, 22.521], [2.208, 5.742, 14.853], [5.344, 3.281, 14.362], [9.003, 3.415, 18.757], [3.701, 9.77, 20.503], [7.195, 5.777, 22.091], [8.943, 3.113, 20.989], [5.434, 3.226, 18.944], [9.07, 5.988, 18.45], [0.37, 3.302, 16.796], [1.953, 8.743, 18.904], [7.194, 0.528, 22.089], [8.944, 8.363, 20.986], [3.891, 1.129, 13.652], [1.942, 4.48, 22.462], [8.949, 9.736, 22.454], [0.117, 5.887, 16.383], [0.261, 9.775, 18.273], [1.944, 8.361, 20.986], [2.257, 5.694, 17.846], [10.162, 0.734, 17.193], [2.606, 0.235, 17.068], [5.442, 1.676, 22.516], [5.444, 3.115, 20.989], [5.448, 8.361, 20.987], [1.938, 6.922, 22.516], [7.195, 9.773, 20.506], [0.19, 5.776, 22.092], [7.068, 9.744, 18.388], [5.069, 0.798, 15.782], [1.945, 3.114, 20.986], [3.692, 5.775, 22.094], [5.401, 5.653, 18.304], [8.943, 1.676, 22.516], [7.196, 4.521, 20.507], [5.572, 7.043, 16.937], [9.235, 10.356, 13.888], [5.802, 1.34, 13.991], [3.864, 4.724, 14.134], [3.878, 2.903, 16.861], [0.242, 4.817, 13.044], [5.054, 5.727, 15.395], [2.293, 8.531, 14.881], [10.258, 2.207, 14.458], [2.383, 3.227, 14.606], [7.489, 2.082, 14.881], [7.373, 5.915, 16.535], [1.9, 7.138, 16.298], [9.036, 2.213, 16.408]]}, "structure_after_r2SCAN": {"cell_angstrom": [10.5, 10.5, 28.0], "elements": "Si O O O O Si Si O O O Si O Si O O Si Si O Si Si O O O O O O O Si O O Si O O O O O O O Si O Si Si O O Si O Si O O O O Si O O O O Si O O O Si O O Si O O Si O O Si Si Si O Hf Hf O O O O O O O O Hf O Hf O O O O O Hf O Hf O Hf O O O O O Hf Hf O O Hf Hf O O O O O Hf Hf O O O O Hf Hf O O O O Hf Hf O O O O Hf Hf O O Hf Hf O Hf Hf O O O Hf O Zr Zr O O O O O O O O Zr Zr", "tags": "000001011011011100101010101100101100001101100101011011011110000110100100221222121111112221212121122121112212111222111122122112111222222112212211111111111111", "positions_angstrom": [[2.89, 8.423, 6.054], [7.888, 6.806, 6.402], [8.286, 2.009, 7.38], [9.665, 8.575, 5.906], [4.387, 8.602, 5.479], [10.569, 0.847, 13.384], [6.776, 9.222, 8.936], [4.117, 3.667, 9.989], [7.549, 5.158, 13.199], [8.072, 8.752, 8.072], [1.947, 9.133, 13.458], [9.7, 4.116, 10.658], [1.938, 3.24, 7.121], [6.94, 0.158, 9.652], [9.234, 7.637, 14.607], [8.858, 5.473, 10.187], [1.843, 8.073, 8.595], [3.144, 2.26, 6.641], [9.557, 8.648, 13.424], [1.388, 6.0, 6.596], [5.755, 1.98, 10.882], [4.971, 0.527, 5.889], [3.039, 9.207, 12.284], [1.742, 9.541, 5.697], [7.327, 5.656, 10.72], [8.966, 5.626, 8.59], [9.998, 6.44, 10.914], [6.512, 5.79, 12.162], [0.643, 9.047, 8.054], [0.4, 2.81, 6.817], [0.683, 1.249, 10.357], [2.182, 4.626, 6.358], [4.348, 10.186, 10.337], [5.022, 5.168, 12.281], [7.006, 9.18, 5.644], [5.868, 2.868, 6.333], [1.496, 6.551, 8.127], [10.315, 5.756, 6.298], [2.896, 9.551, 10.739], [6.592, 8.276, 10.228], [8.16, 8.385, 6.477], [5.748, 0.368, 10.73], [9.345, 8.712, 18.506], [10.125, 0.452, 6.426], [8.85, 5.644, 6.967], [1.727, 2.422, 10.861], [0.329, 9.528, 6.516], [2.44, 8.143, 10.071], [4.987, 1.571, 8.392], [10.339, 1.009, 11.751], [6.259, 7.38, 12.571], [9.874, 1.693, 7.398], [1.72, 10.514, 10.211], [6.338, 10.124, 12.119], [2.157, 7.042, 5.619], [8.525, 8.598, 12.152], [6.976, 8.567, 11.792], [1.879, 4.988, 10.883], [0.582, 8.464, 12.879], [5.635, 9.435, 7.809], [4.702, 1.822, 6.8], [6.578, 3.609, 8.695], [3.113, 8.473, 7.671], [0.328, 5.099, 11.437], [1.558, 0.212, 13.812], [1.97, 3.516, 8.706], [2.493, 3.675, 10.178], [10.328, 1.296, 8.883], [8.047, 4.34, 6.503], [5.372, 2.785, 9.473], [7.188, 3.207, 7.225], [5.518, 9.542, 6.195], [4.083, 1.822, 20.474], [0.583, 0.352, 21.867], [0.686, 4.489, 18.071], [7.579, 1.822, 20.478], [5.828, 4.309, 22.243], [5.834, 6.75, 22.294], [5.862, 8.246, 18.607], [5.835, 9.559, 22.24], [4.15, 7.854, 16.708], [2.312, 3.25, 18.734], [7.884, 0.791, 17.241], [3.304, 1.369, 15.286], [0.605, 8.263, 16.644], [7.38, 4.212, 14.895], [0.58, 4.35, 20.286], [0.577, 7.073, 20.481], [0.588, 9.601, 20.282], [7.492, 8.294, 16.643], [2.336, 9.556, 22.238], [4.009, 4.166, 18.166], [4.08, 4.35, 20.288], [4.053, 9.4, 18.069], [0.581, 1.824, 20.48], [6.05, 1.783, 17.176], [5.638, 0.22, 18.328], [4.081, 7.071, 20.484], [9.329, 4.309, 22.242], [7.391, 3.289, 16.817], [7.585, 7.069, 20.475], [0.832, 4.194, 14.78], [7.784, 4.654, 18.236], [9.303, 4.04, 15.247], [2.335, 1.498, 22.29], [4.084, 0.352, 21.865], [9.342, 7.168, 16.584], [9.327, 6.754, 22.301], [2.52, 5.654, 14.705], [5.649, 3.185, 14.101], [9.367, 3.253, 18.512], [4.087, 9.596, 20.283], [7.581, 5.603, 21.87], [9.329, 2.939, 20.769], [5.768, 3.051, 18.738], [9.433, 5.852, 18.278], [0.751, 3.172, 16.618], [2.332, 8.537, 18.671], [7.58, 0.354, 21.869], [9.331, 8.189, 20.766], [4.147, 1.027, 13.522], [2.329, 4.306, 22.242], [9.335, 9.562, 22.234], [0.468, 5.77, 16.231], [0.661, 9.658, 18.054], [2.33, 8.187, 20.766], [2.621, 5.565, 17.669], [10.5, 0.628, 17.042], [2.91, 0.097, 16.939], [5.829, 1.502, 22.296], [5.83, 2.941, 20.768], [5.834, 8.187, 20.767], [2.325, 6.748, 22.296], [7.582, 9.599, 20.285], [0.576, 5.602, 21.872], [7.45, 9.598, 18.175], [5.344, 0.668, 15.613], [2.332, 2.94, 20.766], [4.078, 5.601, 21.874], [5.772, 5.514, 18.146], [9.329, 1.502, 22.296], [7.582, 4.347, 20.287], [5.937, 6.911, 16.777], [9.478, 10.231, 13.883], [6.078, 1.243, 13.831], [4.146, 4.615, 14.019], [4.233, 2.806, 16.625], [0.377, 4.878, 12.993], [5.37, 5.543, 15.3], [2.564, 8.438, 14.72], [10.504, 2.129, 14.321], [2.657, 3.126, 14.426], [7.756, 1.98, 14.73], [7.714, 5.79, 16.376], [2.243, 7.046, 16.145], [9.353, 2.119, 16.296]]}, "run_times": ["melt and quench of 2 cells with the learned potential PET-MAD, 64 runs (156 atoms): 1,876 to 5,556 s each on 4 vCPUs (AMD EPYC, Intel Xeon).", "r²SCAN relaxation, 128 runs (156 atoms): 100 to 693 s each on 16 vCPUs (AMD EPYC, Intel Xeon).", "HSE06 single point, 4 runs (156 atoms): 367 to 879 s each on 16 vCPUs (AMD EPYC, Intel Xeon)."]}